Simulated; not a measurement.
{"formula": "Cs6PbF8", "space_group": "R-3", "property": "electric field gradients and quadrupole couplings", "method": {"name": "r²SCAN", "program": "dft", "known_error": "In our tests on 74 crystals, 83 quadrupole couplings of various elements lay typically 10% from the measured ones, and within 25% four times in five, though small ones can be far off."}, "notes": ["The gradients are for atoms at rest. Vzz is the tensor's principal value of largest size. A coupling is the size of eQVzz/h, for the isotope's tabulated quadrupole moment Q (Stone, IAEA, INDC(NDS)-0833, 2021). A site's number counts its element's sites in the structure's order.", "Spin–orbit coupling is left out, which can move the gradients at and beside Pb. In our tests it moved some heavy elements' by next to nothing, and Bi's in Bi₂Se₃ by over half.", "We haven't compared a gradient at Pb with measurement, so the known error doesn't cover it.", "The remaining notes are on the crystal's structure and ground state.", "Without spin–orbit coupling, the gap in r²SCAN of a halide of Tl or Pb is typically about 10% too narrow.", "With spin–orbit coupling a gap in r²SCAN is usually too narrow, so it needn't be nearer the real one than the gap without."], "caution": "Some of these results are doubtful; see the notes after them.", "values": {"sites": {"Cs": {"Vzz_1e21_V_per_m2": 3.94, "asymmetry": 0.86, "Vzz_axis": "at 46° to its shortest bond (to F)", "isotope": "133Cs", "quadrupole_coupling_size_MHz": 0.327, "highest_NQR_line_MHz": 0.064}, "Pb": {"Vzz_1e21_V_per_m2": 0.24, "asymmetry": 0.0}, "F1": {"Vzz_1e21_V_per_m2": 0.33, "asymmetry": 0.0}, "F2": {"Vzz_1e21_V_per_m2": 2.69, "asymmetry": 0.29}}}, "structure": {"cell": {"a": 8.543, "c": 17.913}, "sites": [["Cs", "18f", 0.0207, 0.4117, 0.9129], ["Pb", "3a", 0, 0, 0], ["F", "6c", 0, 0, 0.3388], ["F", "18f", 0.0102, 0.2422, 0.0789]], "relaxed_in": "r²SCAN", "starting_structure": "a calculated one from the Alexandria database"}, "ground_state": {"method": "r²SCAN", "program": "dft", "energy_above_hull_meV_per_atom": 36, "magnetic_order": "none"}, "notes_on_the_results": {"notes": ["Where the asymmetry is near 1, Vzz's sign and axis say little."]}, "run_times": {"this_property": ["r²SCAN single point with electric field gradients (15 atoms, 5×5×5 k-mesh): 26 s on 4 vCPUs (Intel Xeon)."]}}